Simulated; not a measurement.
{"formula": "Zr2ON2", "space_group": "P1", "property": "elastic stiffness", "method": {"name": "r²SCAN, from the stresses under strains of about 1% with the atoms relaxed, at 0 K", "program": "dft", "known_error": "In our tests of r²SCAN on semiconductors and insulators without moments, the bulk modulus was typically 6% from the measured one (167 crystals), and the shear modulus 4%, mostly too high (57)."}, "notes": ["The constants are the independent ones, in Voigt's notation, with x along a and y in the plane of a and b.", "The first three moduli are a polycrystal's, as Hill's means of Reuss's and Voigt's bounds, and they give the sound speeds and the Debye temperature. The hydrostatic bulk modulus is a single crystal's, in the limit of zero pressure. The minimum conductivity is Cahill's estimate of what vibrations alone would carry in the same solid fully disordered, at high temperature, and isn't the crystal's.", "An elastically stable crystal can still have unstable vibrations.", "The remaining notes are on the crystal's structure and ground state.", "The gap in r²SCAN is typically 20 to 30% too narrow, by our tests."], "structure": {"cell": {"a": 8.776, "b": 8.785, "c": 8.794, "alpha": 109.49, "beta": 109.44, "gamma": 109.38}, "sites": [["Zr", "1a", 0, 0, 0], ["Zr", "1a", 0.0001, 0.4952, 0.5037], ["Zr", "1a", 0.0305, 0.2351, 0.7138], ["Zr", "1a", 0.2137, 0.4515, 0.1718], ["Zr", "1a", 0.2412, 0.6901, 0.9569], ["Zr", "1a", 0.2663, 0.2159, 0.4764], ["Zr", "1a", 0.2871, 0.9577, 0.7471], ["Zr", "1a", 0.4656, 0.1802, 0.2175], ["Zr", "1a", 0.4935, 0.4168, 0.9267], ["Zr", "1a", 0.4975, 0.9235, 0.4316], ["Zr", "1a", 0.53, 0.7405, 0.719], ["Zr", "1a", 0.7133, 0.4504, 0.6694], ["Zr", "1a", 0.737, 0.1908, 0.9545], ["Zr", "1a", 0.7553, 0.708, 0.4541], ["Zr", "1a", 0.7787, 0.9492, 0.2456], ["Zr", "1a", 0.9691, 0.6726, 0.2183], ["O", "1a", 0.0079, 0.2385, 0.443], ["O", "1a", 0.0199, 0.9345, 0.2267], ["O", "1a", 0.2001, 0.9301, 0.9525], ["O", "1a", 0.4774, 0.6574, 0.4335], ["O", "1a", 0.5203, 0.9455, 0.1857], ["O", "1a", 0.7665, 0.4451, 0.9338], ["O", "1a", 0.7998, 0.7444, 0.7366], ["O", "1a", 0.9848, 0.432, 0.2344], ["N", "1a", 0.0195, 0.7467, 0.4922], ["N", "1a", 0.2162, 0.7189, 0.2044], ["N", "1a", 0.232, 0.1582, 0.6851], ["N", "1a", 0.2592, 0.2488, 0.235], ["N", "1a", 0.2825, 0.6945, 0.7265], ["N", "1a", 0.2971, 0.4804, 0.9793], ["N", "1a", 0.4828, 0.4773, 0.7028], ["N", "1a", 0.4894, 0.1715, 0.4742], ["N", "1a", 0.5108, 0.9771, 0.6902], ["N", "1a", 0.5206, 0.2146, 0.0063], ["N", "1a", 0.7075, 0.6754, 0.1897], ["N", "1a", 0.7145, 0.4365, 0.421], ["N", "1a", 0.7384, 0.9655, 0.9969], ["N", "1a", 0.777, 0.9765, 0.5022], ["N", "1a", 0.9772, 0.1947, 0.9209], ["N", "1a", 0.9775, 0.4662, 0.7359]], "relaxed_in": "r²SCAN", "starting_structure": "a calculated one from the Materials Project"}, "values": {"bulk_modulus_GPa": 212, "shear_modulus_GPa": 98.7, "young_modulus_GPa": 256, "poisson_ratio": 0.3, "elastically_stable": true, "elastic_constants_GPa": {"C11": 356, "C12": 145, "C13": 143, "C22": 345, "C23": 144, "C33": 342, "C44": 99.6, "C55": 94.5, "C66": 96.5, "C14": -0.6, "C15": -0.3, "C16": -1.0, "C24": -0.1, "C25": 0.8, "C26": -6.4, "C34": -0.8, "C35": -0.6, "C36": 5.7, "C45": 6.6, "C46": -0.3, "C56": -0.2}, "density_g_per_cm3": 5.76, "hydrostatic_bulk_modulus_GPa": 212, "bulk_modulus_bounds_GPa": [212, 212], "shear_modulus_bounds_GPa": [98.5, 98.9], "universal_anisotropy_index": 0.02, "bulk_over_shear_modulus": 2.15, "young_moduli_along_x_y_z_GPa": [271, 260, 259], "linear_compressibilities_along_x_y_z_per_TPa": [1.51, 1.58, 1.63], "longitudinal_sound_speed_km_per_s": 7.72, "transverse_sound_speed_km_per_s": 4.14, "mean_sound_speed_km_per_s": 4.62, "debye_temperature_K": 585, "minimum_lattice_thermal_conductivity_W_per_m_K": 1.6}, "ground_state": {"method": "r²SCAN", "program": "dft", "energy_above_hull_meV_per_atom": 0, "magnetic_order": "none"}, "run_times": {"this_property": ["r²SCAN relaxation in a fixed cell for the elastic constants, 13 runs (40 atoms, 48 k-points): from 48 s (3 steps) to 1.8 min (5 steps) on 16 vCPUs (AMD EPYC), summing to 17 min."]}}